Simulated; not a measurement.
{"formula": "YTeSe", "space_group": "Immm", "property": "plasma frequency and Fermi velocity", "method": {"name": "r²SCAN+rVV10", "program": "The DFT code and BoltzTraP2 26.3.1", "known_error": "In our tests on 28 metals, its plasma frequencies missed the measured ones by 13% in the median and were mostly too high, most of all in the magnets Fe and FeSn, at 1.7 and 2.6 times the measured."}, "notes": ["BoltzTraP2 interpolated the bands from 4098 irreducible k-points. The sums over the Fermi surface are at 300 K, without spin–orbit coupling. The plasma frequency is Drude's, unscreened. All electrons are taken to have one mean free path λ, which isn't calculated. Correlations that make electrons heavier are left out."], "caution": "Some of these results are doubtful; see the notes after them.", "structure": {"cell": {"a": 4.15, "b": 5.757, "c": 13.859}, "sites": [["Y", "4i", 0, 0, 0.3452], ["Te", "4g", 0, 0.2475, 0], ["Se", "4j", 0.5, 0, 0.2109]], "relaxed_in": "r²SCAN+rVV10", "starting_structure": "a calculated one from the Alexandria database"}, "values": {"plasma_frequency_eV": 4.16, "rms_fermi_velocity_1e5_m_per_s": 10.4, "resistivity_times_mean_free_path_1e-16_ohm_m2": 36.9, "lowest_plasma_frequency_eV": 0.31, "highest_plasma_frequency_eV": 6.94, "resistivity_times_mean_free_path_along_best_axis_1e-16_ohm_m2": 15.4, "resistivity_times_mean_free_path_along_worst_axis_1e-16_ohm_m2": null}, "ground_state": {"method": "r²SCAN+rVV10", "program": "dft", "energy_above_hull_meV_per_atom": 28, "magnetic_order": "none"}, "notes_on_the_results": {"notes": ["The plasma frequency is 6.94 eV along b, 1.91 along a and 0.31 along c, with a root mean square of 4.16. On their own k-mesh, these sums have 0.17 states per eV and atom at the Fermi level.", "The resistivity times λ is 15.4 × 10⁻¹⁶ Ω m² along b, 63.3 along a and 1800 along c, with a harmonic mean of 36.9. A product of over 999 isn't given as a value, since it is only rough, and the k-mesh's noise can make it far too low.", "Its free electrons move almost only along one direction. Such a metal often opens a gap by a Peierls distortion, which needs a larger cell or less symmetry than the relaxation allows."]}, "run_times": {"this_property": ["r²SCAN+rVV10 single point with band energies, 10 runs (6 atoms, 320 k-points): from 9 s (bands at 93 k-points) to 29 s (bands at 2,049 k-points) on 16 vCPUs (AMD EPYC), summing to 2.7 min.", "BoltzTraP2, band interpolation and Boltzmann transport, 4 runs (6 atoms, 5 bands): from 6 s (93 irreducible k-points) to 11 s (1,513 irreducible k-points) on 4 vCPUs (AMD EPYC), summing to 29 s.", "BoltzTraP2, band interpolation and Boltzmann transport (6 atoms, 5 bands, 4,098 irreducible k-points): 65 s on 32 vCPUs (AMD EPYC).", "Together these used 80 vCPU-minutes."]}}